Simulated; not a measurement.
{"material": "PtTeS on TiNBr", "family": "stacked monolayers of unlike semiconductors", "design": {"first": "TiNBr", "second": "PtTeS"}, "what": "The band offsets of one monolayer on another. The barrier for an electron is the second sheet's conduction edge less the first's, and for a hole the first's valence edge less the second's. Where a sheet's two faces are of different elements, the one named last faces the other sheet. A polar sheet's free structure may be given either way up. No sheet's stability was tested. Structures are Cartesian, in Å.", "method": "Each free sheet is relaxed in r²SCAN+rVV10 within its structure type, after a rough relaxation in PBEsol. Its band edges against the vacuum are HSE06's, with r²SCAN's shift by spin–orbit coupling. A slightly strained common cell, relaxed in r²SCAN+rVV10, adds the dipole that joining makes. It stands for a twisted or incommensurate stack, on which the spacing and binding depend. The sheets' mixing of states and screening of each other are left out, as are excitons, and an alloy is one ordered cell. All is in VASP, without spin polarisation.", "check_against_measurements": {"summary": "No barrier for electrons was scored against a measurement in this family. Five between dichalcogenides of Mo, W or Pt were missed by 0.07 eV on average (Baranowski 2017, Li 2021, Catanzaro 2023, Zhao 2024, Zhang 2025). The one that was found for another sheet, from MoS₂ into BN, is converted from two measurements for holes that disagree (Xing 2020, Huberich 2026), and the calculation is 1.3 eV under their mean. The barrier for holes failed its check, mostly through doubtful measurements that it missed by up to 2.8 eV, as from WSe₂ into SnS₂ (Zribi 2019). It was 0.4 to 0.5 eV too small into BN from three dichalcogenides (Ulstrup 2019, Sushko 2020, Magorrian 2022), and 0.4 too large from MoSe₂ into PbI₂ (Xiao 2020). From WS₂ into GaS it is 0.97 eV, against 0.58 for stoichiometric GaS and 0.92 for a sulphur-poor film (Lu 2021). The least change below is a guess from those misses. No binding energy was checked.", "properties": {"barrier for electrons": {"bar": "unchecked", "least_change_taken_as_resolved": "0.6 eV"}}, "failed": {"barrier for holes": "an error in a change of 1.12 eV, against a bar of 0.35 and 1.07 for predicting no change, mostly through three doubtful measurements among nine"}}, "caution": "Some of these results are doubtful; see the notes after them.", "first": {"name": "TiNBr", "formula": "TiNBr", "structure_type": "rectangular, like FeOCl", "edges_against_the_facing_vacuum_eV": {"r2SCAN": {"valence": -6.545, "conduction": -5.611}, "HSE06": {"valence": -6.939, "conduction": -5.342}, "HSE06_with_spin_orbit_shift": {"valence": -6.931, "conduction": -5.334}}, "edges_in_this_cell's_zone": ["Γ", "Γ"], "gap_eV": 1.597, "least_direct_gap_eV": 1.597, "vacuum_rise_from_far_to_facing_side_eV": -0.0, "before_relaxing": {"symbols": ["Ti", "Ti", "N", "Br", "N", "Br"], "cell": [[3.349, 0.0, 0.0], [0.0, 3.927, 0.0], [0.0, 0.0, 19.49912]], "positions": [[0.0, 0.0, 10.41612], [1.6745, 1.9635, 9.083], [0.0, 1.9635, 10.16616], [1.6745, 0.0, 12.49912], [1.6745, 0.0, 9.33296], [0.0, 1.9635, 7.0]]}, "relaxed": {"symbols": ["Ti", "Ti", "N", "Br", "N", "Br"], "cell": [[3.354744, 0.0, 0.0], [0.0, 3.920715, 0.0], [0.0, 0.0, 19.479949]], "positions": [[0.0, 0.0, 10.496397], [1.677372, 1.960358, 8.983553], [0.0, 1.960358, 10.085304], [1.677372, 0.0, 12.479949], [1.677372, 0.0, 9.394645], [0.0, 1.960358, 7.0]]}}, "second": {"name": "PtTeS", "formula": "PtTeS", "structure_type": "octahedra, like CdI₂", "edges_against_the_facing_vacuum_eV": {"r2SCAN": {"valence": -6.576, "conduction": -5.498}, "HSE06": {"valence": -6.78, "conduction": -5.339}, "HSE06_with_spin_orbit_shift": {"valence": -6.597, "conduction": -5.367}}, "edges_in_this_cell's_zone": ["Γ", "K"], "gap_eV": 1.23, "least_direct_gap_eV": 1.786, "vacuum_rise_from_far_to_facing_side_eV": 1.621, "before_relaxing": {"symbols": ["S", "Pt", "Te"], "cell": [[3.4463, 0.0, 0.0], [-1.72315, 2.984583, 0.0], [0.0, 0.0, 17.243592]], "positions": [[-0.0, 1.989722, 7.0], [0.0, 0.0, 8.359818], [1.72315, 0.994861, 10.243592]]}, "relaxed": {"symbols": ["S", "Pt", "Te"], "cell": [[3.755893, 0.0, 0.0], [-1.877947, 3.252699, 0.0], [0.0, 0.0, 16.6527]], "positions": [[-0.0, 2.168466, 7.0], [-0.0, 0.0, 8.208981], [1.877947, 1.084233, 9.6527]]}}, "alignment": "type II, with electrons in TiNBr and holes in PtTeS, 1.15 eV apart", "barriers_from_first_into_second_eV": {"electron": 0.079, "hole": -0.446}, "stack": {"principal_strains": [[0.0046, -0.0015], [0.0015, -0.0045]], "spacing_A": 3.379, "rigid_binding_meV_per_A2": 12.22, "rise_of_second_sheet_by_the_dipole_eV": 0.112, "before_relaxing": {"symbols": ["Ti", "Ti", "N", "Br", "N", "Br", "Ti", "Ti", "N", "Br", "N", "Br", "Ti", "Ti", "N", "Br", "N", "Br", "Ti", "Ti", "N", "Br", "N", "Br", "Ti", "Ti", "N", "Br", "N", "Br", "Ti", "Ti", "N", "Br", "N", "Br", "Ti", "Ti", "N", "Br", "N", "Br", "Ti", "Ti", "N", "Br", "N", "Br", "Ti", "Ti", "N", "Br", "N", "Br", "Ti", "Ti", "N", "Br", "N", "Br", "Ti", "Ti", "N", "Br", "N", "Br", "Ti", "Ti", "N", "Br", "N", "Br", "S", "Pt", "Te", "S", "Pt", "Te", "S", "Pt", "Te", "S", "Pt", "Te", "S", "Pt", "Te", "S", "Pt", "Te", "S", "Pt", "Te", "S", "Pt", "Te", "S", "Pt", "Te", "S", "Pt", "Te", "S", "Pt", "Te", "S", "Pt", "Te", "S", "Pt", "Te"], "cell": [[13.480661, 0.0, 0.0], [6.740331, 11.744972, 0.0], [0.0, 0.0, 25.507649]], "positions": [[16.850826, 7.829981, 10.496397], [15.165743, 5.872485, 8.983553], [3.370165, 5.872485, 10.085304], [15.165744, 7.829981, 12.479949], [15.165744, 7.829981, 9.394645], [3.370165, 5.872485, 7.0], [13.480661, 7.829981, 10.496397], [11.795578, 5.872485, 8.983553], [13.480661, 5.872485, 10.085304], [11.795578, 7.829981, 12.479949], [11.795578, 7.829981, 9.394645], [13.480661, 5.872485, 7.0], [13.480661, 3.914991, 10.496397], [11.795578, 1.957495, 8.983553], [13.480661, 1.957495, 10.085304], [11.795578, 3.914991, 12.479949], [11.795578, 3.914991, 9.394645], [13.480661, 1.957495, 7.0], [10.110496, 7.829981, 10.496397], [8.425413, 5.872485, 8.983553], [10.110496, 5.872485, 10.085304], [8.425413, 7.829981, 12.479949], [8.425413, 7.829981, 9.394645], [10.110496, 5.872485, 7.0], [10.110496, 3.914991, 10.496397], [8.425413, 1.957495, 8.983553], [10.110496, 1.957495, 10.085304], [8.425413, 3.914991, 12.479949], [8.425413, 3.914991, 9.394645], [10.110496, 1.957495, 7.0], [10.110495, 0.0, 10.496397], [15.165744, 9.787476, 8.983553], [16.850826, 9.787476, 10.085304], [8.425413, 0.0, 12.479949], [8.425413, 0.0, 9.394645], [16.850826, 9.787476, 7.0], [6.740331, 7.829981, 10.496397], [5.055248, 5.872485, 8.983553], [6.740331, 5.872485, 10.085304], [5.055248, 7.829981, 12.479949], [5.055248, 7.829981, 9.394645], [6.740331, 5.872485, 7.0], [6.74033, 3.914991, 10.496397], [5.055248, 1.957495, 8.983553], [6.74033, 1.957495, 10.085304], [5.055248, 3.914991, 12.479949], [5.055248, 3.914991, 9.394645], [6.74033, 1.957495, 7.0], [6.74033, 0.0, 10.496397], [11.795578, 9.787476, 8.983553], [13.480661, 9.787476, 10.085304], [5.055248, 0.0, 12.479949], [5.055248, 0.0, 9.394645], [13.480661, 9.787476, 7.0], [3.370165, 3.914991, 10.496397], [1.685083, 1.957495, 8.983553], [3.370165, 1.957495, 10.085304], [15.165743, 3.914991, 12.479949], [15.165743, 3.914991, 9.394645], [3.370165, 1.957495, 7.0], [3.370165, 0.0, 10.496397], [8.425413, 9.787476, 8.983553], [10.110496, 9.787476, 10.085304], [1.685083, 0.0, 12.479949], [1.685083, 0.0, 9.394645], [10.110496, 9.787476, 7.0], [0.0, 0.0, 10.496397], [18.535909, 9.787476, 8.983553], [6.740331, 9.787476, 10.085304], [11.795578, 0.0, 12.479949], [11.795578, 0.0, 9.394645], [6.740331, 9.787476, 7.0], [15.346122, 9.505747, 15.854949], [16.901583, 11.011512, 17.06393], [14.827635, 11.613819, 18.507649], [14.309148, 5.89191, 15.854949], [15.864609, 7.397675, 17.06393], [13.79066, 7.999982, 18.507649], [13.272174, 2.278072, 15.854949], [14.827635, 3.783837, 17.06393], [12.753686, 4.386144, 18.507649], [11.716713, 8.602288, 15.854949], [13.272174, 10.108053, 17.06393], [11.198226, 10.71036, 18.507649], [10.679739, 4.98845, 15.854949], [12.2352, 6.494216, 17.06393], [10.161252, 7.096522, 18.507649], [9.642765, 1.374613, 15.854949], [11.198226, 2.880378, 17.06393], [9.124278, 3.482685, 18.507649], [8.087304, 7.698828, 15.854949], [9.642765, 9.204594, 17.06393], [7.568817, 9.8069, 18.507649], [7.05033, 4.084991, 15.854949], [8.605791, 5.590756, 17.06393], [6.531843, 6.193063, 18.507649], [6.013356, 0.471153, 15.854949], [7.568817, 1.976919, 17.06393], [5.494869, 2.579225, 18.507649], [4.457896, 6.795369, 15.854949], [6.013357, 8.301134, 17.06393], [17.420069, 8.903441, 18.507649], [3.420922, 3.181531, 15.854949], [4.976383, 4.687297, 17.06393], [16.383095, 5.289604, 18.507649], [9.124278, 11.312666, 15.854949], [3.939409, 1.073459, 17.06393], [1.86546, 1.675766, 18.507649], [18.97553, 10.409206, 15.854949], [0.31, 0.17, 17.06393], [11.716712, 0.772307, 18.507649]]}, "relaxed": {"symbols": ["Ti", "Ti", "N", "Br", "N", "Br", "Ti", "Ti", "N", "Br", "N", "Br", "Ti", "Ti", "N", "Br", "N", "Br", "Ti", "Ti", "N", "Br", "N", "Br", "Ti", "Ti", "N", "Br", "N", "Br", "Ti", "Ti", "N", "Br", "N", "Br", "Ti", "Ti", "N", "Br", "N", "Br", "Ti", "Ti", "N", "Br", "N", "Br", "Ti", "Ti", "N", "Br", "N", "Br", "Ti", "Ti", "N", "Br", "N", "Br", "Ti", "Ti", "N", "Br", "N", "Br", "Ti", "Ti", "N", "Br", "N", "Br", "S", "Pt", "Te", "S", "Pt", "Te", "S", "Pt", "Te", "S", "Pt", "Te", "S", "Pt", "Te", "S", "Pt", "Te", "S", "Pt", "Te", "S", "Pt", "Te", "S", "Pt", "Te", "S", "Pt", "Te", "S", "Pt", "Te", "S", "Pt", "Te", "S", "Pt", "Te"], "cell": [[13.480661, 0.0, 0.0], [6.740331, 11.744972, 0.0], [0.0, 0.0, 25.514834]], "positions": [[16.850336, 7.830263, 10.497204], [15.165598, 5.872399, 8.98375], [3.370389, 5.872313, 10.078618], [15.166358, 7.827788, 12.479955], [15.166802, 7.82992, 9.397979], [3.370161, 5.872474, 7.000054], [13.479872, 7.829993, 10.495512], [11.79602, 5.872146, 8.983436], [13.480841, 5.872038, 10.079046], [11.797088, 7.823739, 12.468887], [11.79668, 7.830071, 9.396502], [13.480706, 5.872501, 7.000684], [13.480011, 3.914223, 10.497774], [11.795585, 1.95725, 8.983444], [13.480607, 1.957395, 10.07764], [11.798982, 3.912252, 12.479177], [11.795628, 3.915177, 9.397903], [13.480642, 1.958067, 7.000125], [10.109803, 7.829796, 10.492967], [8.425396, 5.872387, 8.983377], [10.110436, 5.872126, 10.078013], [8.430017, 7.832271, 12.464456], [8.425547, 7.829822, 9.395917], [10.110481, 5.87251, 7.0], [10.110034, 3.914896, 10.497456], [8.425654, 1.957204, 8.983649], [10.110208, 1.957366, 10.078898], [8.430552, 3.913953, 12.479244], [8.425594, 3.915124, 9.398071], [10.110433, 1.957741, 7.000505], [10.111814, 0.000459, 10.497924], [15.165935, 9.787877, 8.983674], [16.85068, 9.787879, 10.079212], [8.422541, -0.001076, 12.482382], [8.42423, 0.000126, 9.398711], [16.850758, 9.787312, 7.000515], [6.739836, 7.830733, 10.494219], [5.05507, 5.872571, 8.98366], [6.740315, 5.872197, 10.079715], [5.059661, 7.835487, 12.475865], [5.054399, 7.829722, 9.397526], [6.740268, 5.872483, 7.000704], [6.739697, 3.914571, 10.497705], [5.055177, 1.957255, 8.983552], [6.740191, 1.957164, 10.079022], [5.057092, 3.915921, 12.482336], [5.055252, 3.915068, 9.398678], [6.740325, 1.958095, 7.000191], [6.741214, -0.000181, 10.498098], [11.795713, 9.787811, 8.983303], [13.480651, 9.787968, 10.07848], [5.047692, -0.002557, 12.475231], [5.055884, 0.000178, 9.397524], [13.48069, 9.786996, 7.000149], [3.369518, 3.914593, 10.498828], [1.685013, 1.957341, 8.98339], [3.370313, 1.957444, 10.079143], [15.164851, 3.914225, 12.481853], [15.166579, 3.915089, 9.398624], [3.370186, 1.957724, 7.000507], [3.371079, -0.000323, 10.495347], [8.425259, 9.788151, 8.983114], [10.110499, 9.787893, 10.078787], [1.678308, 0.003438, 12.470906], [1.683812, -8e-06, 9.39697], [10.1105, 9.787327, 7.000455], [0.001329, 0.000378, 10.496556], [18.535671, 9.788266, 8.983479], [6.740238, 9.788147, 10.077938], [11.792826, 0.00438, 12.478203], [11.794436, -2.4e-05, 9.39772], [6.740228, 9.786954, 7.000107], [15.350006, 9.506284, 15.852227], [16.902508, 11.010979, 17.063344], [14.826199, 11.61749, 18.512778], [14.31039, 5.888791, 15.848632], [15.864637, 7.397035, 17.064324], [13.787481, 8.00284, 18.513076], [13.276387, 2.275799, 15.846697], [14.828, 3.783471, 17.063375], [12.750959, 4.389337, 18.51317], [11.716931, 8.604405, 15.863185], [13.273527, 10.107661, 17.065478], [11.1966, 10.713761, 18.514834], [10.678393, 4.989046, 15.851412], [12.236122, 6.493115, 17.063342], [10.159002, 7.097912, 18.514606], [9.646578, 1.37374, 15.848914], [11.198902, 2.879205, 17.062535], [9.122835, 3.485228, 18.514123], [8.084881, 7.695688, 15.866789], [9.643941, 9.204232, 17.070345], [7.564471, 9.810824, 18.51405], [7.048222, 4.083138, 15.85515], [8.606768, 5.589192, 17.066264], [6.528265, 6.194577, 18.514294], [6.019803, 0.471324, 15.858823], [7.570016, 1.975881, 17.064611], [5.493392, 2.582794, 18.514318], [4.454459, 6.787568, 15.856841], [6.012653, 8.300735, 17.067762], [17.415386, 8.907164, 18.514194], [3.421005, 3.177816, 15.851102], [4.976351, 4.685529, 17.063781], [16.37975, 5.292716, 18.51344], [9.13337, 11.307567, 15.861887], [3.941426, 1.07217, 17.066613], [1.862527, 1.67945, 18.512854], [18.980935, 10.403126, 15.854133], [0.311375, 0.169439, 17.062708], [11.714902, 0.776319, 18.511827]]}}, "notes_on_the_results": {"warnings": ["One barrier is too near zero for this method to settle the type of alignment."]}, "run_times": ["r²SCAN+rVV10 relaxation of a free sheet in VASP, on 10×8 k-points (6 atoms): 735 s on 16 vCPUs (AMD EPYC).", "r²SCAN and HSE06 bands of a free sheet in VASP, on 14×12 k-points (6 atoms): 1,091 s on 16 vCPUs (Intel Xeon).", "r²SCAN bands of a free sheet with spin–orbit coupling in VASP, on 28×24 k-points (6 atoms): 1,035 s on 16 vCPUs (AMD EPYC).", "r²SCAN+rVV10 relaxation of a free sheet in VASP, on 8×8 k-points (3 atoms): 341 s on 16 vCPUs (Intel Xeon).", "r²SCAN and HSE06 bands of a free sheet in VASP, on 12×12 k-points (3 atoms): 122 s on 16 vCPUs (AMD EPYC).", "r²SCAN bands of a free sheet with spin–orbit coupling in VASP, on 24×24 k-points (3 atoms): 206 s on 16 vCPUs (Intel Xeon).", "r²SCAN+rVV10 search for the stack's spacing in VASP, on 2×2 k-points (111 atoms): 766 s on 60 vCPUs (Intel Xeon).", "r²SCAN+rVV10 relaxation of the stack in VASP, on 2×2 k-points (111 atoms): 1,557 s on 60 vCPUs (Intel Xeon).", "r²SCAN+rVV10 energy and dipole of the stack in VASP, on 2×2 k-points (111 atoms): 729 s on 60 vCPUs (Intel Xeon).", "r²SCAN+rVV10 energy and dipole of the stack's lower sheet in VASP, on 2×2 k-points (72 atoms): 885 s on 60 vCPUs (AMD EPYC).", "r²SCAN+rVV10 energy and dipole of the stack's upper sheet in VASP, on 2×2 k-points (39 atoms): 373 s on 60 vCPUs (AMD EPYC)."]}